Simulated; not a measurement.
{"case": "Se in place of As at the interface of AlAs on GaAs(001)", "method": "The results below are calculated by density functional theory, and not measured. Each follows the name of its functional. The learned potential PET-MAD relaxed 72 starting structures. From its lowest and displacements of the best, r²SCAN in our DFT code (PAW, 500 eV, Gaussian smearing of 0.1 eV) relaxed 18 to 0.02 eV/Å on a shifted 3×3 k-mesh, and gave the listed sites' values on 7×7. The cell keeps the clean superlattice's size. HSE06, also in our DFT code, ran on the whole cell at r²SCAN's structures. Its value is its difference from r²SCAN on 2×2, added to r²SCAN's. Taking that on 2×2 with another shift instead moves the energies and shifts that are given by up to 0.04 eV. Band edges are the bulk crystal's in the same functional, placed in the cell by the potential at its atoms. For the lower density, only each region's lowest site, and any undistorted rival of a distorted one, were relaxed again by r²SCAN in a wider cell, with spin where they had it and values on 4×4. The meshes leave a change of under about 0.03 eV between the densities unresolved. A site has spin only where a moment is given. Nothing has spin–orbit coupling.", "check_against_measurements": "Eight partition energies, of B, P and As between Si or Ge and SiGe and of Be and Zn at junctions on GaAs and InP, were compared with values worked out from measured concentrations, after scaling to the measured alloy where that differed. r²SCAN had the preferred side right in all eight and missed them by 0.05 eV (root mean square), and HSE06 by 0.07 eV, against 0.12 eV for guessing no preference. Arsenic was tested only against Ge, and the values on Si are means over two ordered alloys, of which that with 25% Ge gave P no preference. No measurement tested the segregation energies to the interface itself, the shifts, the offsets, any interstitial, any other dopant or host, or any other sort of junction.", "numerical_checks": "In 13 cases at such junctions, r²SCAN single points in VASP came within 0.02 eV of our DFT code's for one segregation energy each and any shift, and a finer k-mesh moved those by up to 0.02 eV. A longer search found no lower site for that energy. In eight more, with Li, Na, Cu, Br, Tl, Pb, Sc and Cd, r²SCAN in VASP came within 0.03 eV.", "limits": "This is one ordered interface at 0 K, with one dopant atom in each cell. It has no steps, dislocations, vacancies, clusters or second phases, which can dominate a real sample, and nothing tests whether so much of the dopant would dissolve.", "interface": "Calculated figures here are r²SCAN's, unless another method is named. The cell is a coherent (001) superlattice of 28 Å of GaAs and 28 Å of AlAs, in the zinc-blende structure, at r²SCAN's lattice constant of GaAs (a = 5.667 Å). The AlAs is compressed by 0.2% in the plane. The two crystals share a plane of As at each interface, which is counted with the crystal below it. The atoms and the period were relaxed in r²SCAN from the ideal lattice's sites. No intermixed or stepped interface was tried, and there are no dislocations.", "definitions": "The segregation energy is that of the cell with Se on the lowest site found at the interface, less that with it on the lowest found in one side's interior, both in place of As. It is negative where the dopant prefers the interface, which reaches from about 3.6 Å under the boundary to 3.6 Å over it. The boundary is the height at which GaAs, below, meets AlAs. The energies in sites count from that lowest site at the interface. Every cell is neutral and has one dopant, so in an interior too the dopants form a sheet. Its carriers can pass to the other side, 1 to 2 nm away, so that reference isn't a bulk crystal's at a set Fermi level. The shift is the rise that the dopant gives to the bands of AlAs against those of GaAs, from the electrostatic potential at each side's deep atoms, followed along its slope to the boundary. Only one of the cell's two interfaces is doped. An offset is the edge of AlAs less that of GaAs. It wasn't tried in place of Ga or Al or as an interstitial, where it may lie lower.", "dopant_density_in_1e14_per_cm2": 1.56, "segregation_energy_eV": {"from the interior of GaAs": {"r2SCAN": -0.07, "HSE06": -0.1}, "from the interior of AlAs": {"r2SCAN": 0.04, "HSE06": 0.05}}, "band_offset_shift_eV": {"r2SCAN": null, "HSE06": null}, "lowest_site_at_the_interface": {"relaxed_in": "r2SCAN", "place": "the second atomic layer of AlAs", "sort": "in place of As", "height_over_the_boundary_A": 2.8, "neighbours": "4 Al at 2.56 to 2.58 Å", "replaces_atom": 85}, "partition_energy_eV": {"inside AlAs less inside GaAs": {"r2SCAN": -0.11, "HSE06": -0.15}}, "band_offsets_eV": {"r2SCAN": {"clean": {"valence": -0.5, "conduction": 0.34}}, "HSE06": {"clean": {"valence": -0.5, "conduction": 0.22}}}, "at_a_lower_density_in_r2SCAN": {"dopant_density_in_1e14_per_cm2": 0.78, "segregation_energy_eV": {"from the interior of GaAs": -0.07, "from the interior of AlAs": 0.04}, "band_offset_shift_eV": null, "neighbours_at_the_interface": "4 Al at 2.56 Å"}, "sites": [{"relaxed_in": "r2SCAN", "place": "the interior of GaAs", "sort": "in place of As", "height_over_the_boundary_A": -14.2, "neighbours": "4 Ga at 2.56 Å", "replaces_atom": 37, "counts_as_the_interface": false, "energy_eV": {"r2SCAN": 0.07, "HSE06": 0.1}}, {"relaxed_in": "r2SCAN", "place": "the seventh atomic layer of GaAs", "sort": "in place of As", "height_over_the_boundary_A": -8.5, "neighbours": "4 Ga at 2.56 Å", "replaces_atom": 53, "counts_as_the_interface": false, "energy_eV": {"r2SCAN": 0.08}}, {"relaxed_in": "r2SCAN", "place": "the third atomic layer of GaAs", "sort": "in place of As", "height_over_the_boundary_A": -2.8, "neighbours": "4 Ga at 2.56 to 2.57 Å", "replaces_atom": 69, "counts_as_the_interface": true, "energy_eV": {"r2SCAN": 0.1}, "band_offset_shift_eV": {"r2SCAN": null}}, {"relaxed_in": "r2SCAN", "place": "the first atomic layer of GaAs", "sort": "in place of As", "height_over_the_boundary_A": 0.0, "neighbours": "2 Al at 2.52 Å and 2 Ga at 2.61 Å", "replaces_atom": 77, "counts_as_the_interface": true, "energy_eV": {"r2SCAN": 0.02, "HSE06": 0.04}, "band_offset_shift_eV": {"r2SCAN": null, "HSE06": null}}, {"relaxed_in": "r2SCAN", "place": "the second atomic layer of AlAs", "sort": "in place of As", "height_over_the_boundary_A": 2.8, "neighbours": "4 Al at 2.56 to 2.58 Å", "replaces_atom": 85, "counts_as_the_interface": true, "energy_eV": {"r2SCAN": 0.0, "HSE06": 0.0}, "band_offset_shift_eV": {"r2SCAN": null, "HSE06": null}}, {"relaxed_in": "r2SCAN", "place": "the interior of AlAs", "sort": "in place of As", "height_over_the_boundary_A": 14.2, "neighbours": "4 Al at 2.57 Å", "replaces_atom": 117, "counts_as_the_interface": false, "energy_eV": {"r2SCAN": -0.04, "HSE06": -0.05}}], "change_in_an_electrons_potential_energy": {"about": "In r²SCAN, with the dopant on that lowest site: the median over the other atoms in slices of 4 Å, against the deep atoms of GaAs.", "height_over_the_boundary_A": [-25, -22, -18, -14, -10, -6, -2, 1, 6, 10, 14, 18, 22, 26, 28], "eV": [0.06, 0.05, 0.03, 0.0, -0.05, -0.13, -0.22, -0.34, -0.3, -0.06, 0.02, 0.05, 0.06, 0.06, 0.06]}, "why_null": ["For r²SCAN's shift, HSE06's shift, the lower density's shift and a shift in sites: the doped cell has a partly filled band or bent bands, so that the shift depends on where it's read."], "structures": {"about": "Cartesian positions in Å, both relaxed in r²SCAN. The doped one has the lowest site at the interface, and began from PET-MAD's relaxed structure. Atoms count from 1.", "cell": [[8.0147, 0.0, 0.0], [0.0, 8.0147, 0.0], [0.0, 0.0, 56.7718]], "boundary_z": 27.62, "clean": ["Ga -0.001 -0.002 0.704", "Ga -0.001 4.006 0.704", "Ga 4.006 -0.002 0.704", "Ga 4.007 4.006 0.704", "As 2.003 -0.002 2.121", "As 2.003 4.005 2.121", "As 6.010 -0.002 2.120", "As 6.010 4.005 2.121", "Ga 2.002 2.001 3.537", "Ga 2.002 6.009 3.536", "Ga 6.009 2.002 3.537", "Ga 6.010 6.009 3.536", "As -0.002 2.002 4.952", "As -0.002 6.009 4.953", "As 4.005 2.003 4.953", "As 4.006 6.010 4.952", "Ga -0.002 -0.002 6.369", "Ga -0.003 4.005 6.369", "Ga 4.004 -0.001 6.369", "Ga 4.004 4.007 6.369", "As 2.001 0.000 7.786", "As 2.001 4.007 7.786", "As 6.008 0.000 7.785", "As 6.008 4.008 7.785", "Ga 1.999 2.004 9.203", "Ga 2.000 6.011 9.202", "Ga 6.006 2.004 9.202", "Ga 6.007 6.011 9.202", "As -0.005 2.006 10.618", "As -0.004 6.013 10.618", "As 4.003 2.006 10.619", "As 4.004 6.014 10.618", "Ga -0.006 0.002 12.034", "Ga -0.006 4.010 12.035", "Ga 4.001 0.003 12.035", "Ga 4.001 4.011 12.035", "As 1.997 0.006 13.452", "As 1.998 4.013 13.452", "As 6.005 0.006 13.451", "As 6.005 4.013 13.451", "Ga 1.996 2.009 14.869", "Ga 1.997 6.017 14.868", "Ga 6.003 2.010 14.867", "Ga 6.005 6.017 14.868", "As -0.009 2.012 16.284", "As -0.007 6.018 16.284", "As 4.000 2.010 16.284", "As 4.001 6.019 16.284", "Ga -0.007 0.007 17.700", "Ga -0.007 4.015 17.701", "Ga 4.000 0.007 17.702", "Ga 4.000 4.014 17.700", "As 1.996 0.008 19.118", "As 1.997 4.015 19.118", "As 6.005 0.008 19.117", "As 6.003 4.016 19.117", "Ga 1.999 2.011 20.534", "Ga 1.999 6.019 20.534", "Ga 6.005 2.012 20.533", "Ga 6.006 6.020 20.534", "As -0.005 2.010 21.950", "As -0.005 6.018 21.950", "As 4.003 2.010 21.950", "As 4.003 6.017 21.951", "Ga -0.002 0.006 23.367", "Ga -0.002 4.014 23.366", "Ga 4.005 0.006 23.367", "Ga 4.005 4.013 23.367", "As 2.002 0.004 24.782", "As 2.001 4.011 24.782", "As 6.009 0.003 24.782", "As 6.009 4.012 24.782", "Ga 2.006 2.007 26.199", "Ga 2.006 6.014 26.198", "Ga 6.014 2.007 26.198", "Ga 6.013 6.014 26.199", "As 0.002 2.005 27.621", "As 0.003 6.012 27.620", "As 4.010 2.005 27.621", "As 4.009 6.013 27.621", "Al 0.005 0.001 29.037", "Al 0.005 4.009 29.037", "Al 4.012 0.001 29.038", "Al 4.012 4.008 29.037", "As 2.008 -0.002 30.459", "As 2.008 4.005 30.459", "As 6.016 -0.002 30.459", "As 6.016 4.006 30.459", "Al 2.010 2.001 31.881", "Al 2.010 6.008 31.881", "Al 6.017 2.002 31.881", "Al 6.017 6.009 31.881", "As 0.006 2.000 33.304", "As 0.006 6.007 33.303", "As 4.014 1.999 33.304", "As 4.014 6.007 33.304", "Al 0.007 -0.004 34.725", "Al 0.006 4.004 34.726", "Al 4.014 -0.004 34.726", "Al 4.013 4.003 34.726", "As 2.010 -0.005 36.148", "As 2.010 4.002 36.148", "As 6.018 -0.005 36.148", "As 6.017 4.002 36.148", "Al 2.009 1.999 37.570", "Al 2.009 6.006 37.570", "Al 6.017 1.998 37.570", "Al 6.016 6.006 37.570", "As 0.005 1.999 38.992", "As 0.005 6.006 38.992", "As 4.013 1.999 38.992", "As 4.012 6.006 38.992", "Al 0.003 -0.005 40.415", "Al 0.003 4.003 40.414", "Al 4.011 -0.005 40.414", "Al 4.011 4.002 40.414", "As 2.007 -0.004 41.837", "As 2.007 4.003 41.836", "As 6.014 -0.004 41.837", "As 6.014 4.003 41.836", "Al 2.005 1.999 43.259", "Al 2.005 6.006 43.259", "Al 6.012 2.000 43.259", "Al 6.012 6.007 43.259", "As 0.001 2.001 44.681", "As 0.001 6.008 44.681", "As 4.009 2.000 44.681", "As 4.009 6.008 44.681", "Al -0.001 -0.003 46.103", "Al -0.001 4.005 46.103", "Al 4.007 -0.003 46.103", "Al 4.007 4.004 46.103", "As 2.002 -0.001 47.525", "As 2.003 4.005 47.525", "As 6.011 -0.002 47.526", "As 6.010 4.006 47.525", "Al 2.002 2.002 48.948", "Al 2.002 6.009 48.947", "Al 6.009 2.002 48.948", "Al 6.010 6.010 48.948", "As -0.002 2.003 50.370", "As -0.001 6.010 50.370", "As 4.006 2.003 50.370", "As 4.006 6.010 50.370", "Al -0.001 -0.001 51.793", "Al -0.001 4.007 51.792", "Al 4.006 -0.001 51.792", "Al 4.006 4.007 51.792", "As 2.002 -0.001 53.215", "As 2.002 4.007 53.215", "As 6.009 -0.001 53.215", "As 6.010 4.006 53.215", "Al 2.002 2.003 54.637", "Al 2.002 6.010 54.637", "Al 6.010 2.003 54.637", "Al 6.010 6.010 54.637", "As -0.002 2.002 56.054", "As -0.001 6.009 56.054", "As 4.006 2.002 56.054", "As 4.006 6.010 56.054"], "doped": ["Ga -0.005 0.004 0.700", "Ga -0.005 4.011 0.700", "Ga 4.003 0.004 0.700", "Ga 4.003 4.011 0.700", "As 1.999 0.004 2.117", "As 1.999 4.011 2.117", "As 6.006 0.004 2.117", "As 6.006 4.011 2.117", "Ga 1.999 2.007 3.531", "Ga 1.999 6.015 3.531", "Ga 6.006 2.007 3.531", "Ga 6.006 6.015 3.531", "As -0.005 2.007 4.949", "As -0.005 6.015 4.949", "As 4.003 2.007 4.949", "As 4.003 6.015 4.949", "Ga -0.005 0.004 6.364", "Ga -0.005 4.011 6.364", "Ga 4.003 0.004 6.363", "Ga 4.003 4.011 6.364", "As 1.999 0.004 7.781", "As 1.999 4.011 7.781", "As 6.006 0.004 7.781", "As 6.006 4.011 7.781", "Ga 1.999 2.007 9.196", "Ga 1.999 6.015 9.196", "Ga 6.006 2.007 9.196", "Ga 6.006 6.015 9.196", "As -0.005 2.008 10.614", "As -0.005 6.015 10.614", "As 4.002 2.007 10.614", "As 4.002 6.015 10.614", "Ga -0.005 0.004 12.029", "Ga -0.005 4.011 12.029", "Ga 4.002 0.004 12.029", "Ga 4.002 4.011 12.029", "As 1.998 0.004 13.447", "As 1.998 4.011 13.447", "As 6.006 0.004 13.447", "As 6.006 4.012 13.446", "Ga 1.998 2.008 14.862", "Ga 1.998 6.015 14.862", "Ga 6.006 2.008 14.861", "Ga 6.005 6.015 14.861", "As -0.006 2.009 16.280", "As -0.006 6.015 16.280", "As 4.002 2.009 16.280", "As 4.002 6.015 16.280", "Ga -0.006 0.004 17.693", "Ga -0.006 4.012 17.696", "Ga 4.002 0.005 17.693", "Ga 4.001 4.012 17.696", "As 1.998 0.005 19.110", "As 1.998 4.013 19.115", "As 6.005 0.005 19.113", "As 6.005 4.013 19.114", "Ga 1.998 2.007 20.526", "Ga 1.998 6.019 20.527", "Ga 6.005 2.008 20.527", "Ga 6.005 6.017 20.528", "As -0.006 2.008 21.947", "As -0.006 6.018 21.947", "As 4.001 2.008 21.946", "As 4.001 6.017 21.947", "Ga -0.007 0.006 23.362", "Ga -0.009 4.013 23.356", "Ga 4.004 0.006 23.361", "Ga 4.005 4.011 23.356", "As 1.999 0.003 24.778", "As 1.998 4.011 24.774", "As 6.006 0.003 24.786", "As 6.005 4.011 24.779", "Ga 1.997 2.009 26.186", "Ga 2.002 6.012 26.187", "Ga 6.007 2.003 26.197", "Ga 6.006 6.018 26.197", "As 0.002 2.013 27.624", "As 0.003 6.007 27.621", "As 3.995 2.016 27.621", "As 3.997 6.008 27.625", "Al -0.081 0.001 28.983", "Al -0.014 4.011 29.040", "Al 4.084 0.007 28.982", "Al 4.014 4.011 29.042", "Se 2.001 0.001 30.469", "As 2.000 4.008 30.444", "As 6.009 0.001 30.484", "As 6.007 4.009 30.469", "Al 2.001 2.099 31.965", "Al 1.999 5.920 31.962", "Al 6.009 2.010 31.899", "Al 6.006 6.008 31.901", "As -0.012 2.001 33.316", "As -0.013 6.019 33.316", "As 4.014 2.001 33.316", "As 4.011 6.019 33.316", "Al -0.007 0.002 34.750", "Al 0.004 4.010 34.740", "Al 4.007 0.002 34.750", "Al 3.994 4.010 34.740", "As 2.000 0.003 36.160", "As 1.999 4.010 36.159", "As 6.007 0.004 36.163", "As 6.007 4.011 36.154", "Al 1.998 2.008 37.589", "Al 2.000 6.013 37.589", "Al 6.005 2.010 37.588", "Al 6.007 6.012 37.589", "As -0.006 2.007 39.002", "As -0.004 6.015 39.002", "As 4.002 2.007 39.002", "As 4.004 6.016 39.002", "Al -0.005 0.004 40.426", "Al -0.004 4.011 40.425", "Al 4.003 0.004 40.426", "Al 4.002 4.012 40.425", "As 1.999 0.004 41.845", "As 1.999 4.011 41.845", "As 6.006 0.004 41.845", "As 6.006 4.011 41.844", "Al 1.999 2.008 43.267", "Al 1.999 6.015 43.267", "Al 6.007 2.008 43.267", "Al 6.006 6.015 43.267", "As -0.005 2.008 44.687", "As -0.005 6.015 44.687", "As 4.003 2.008 44.687", "As 4.003 6.015 44.687", "Al -0.005 0.004 46.108", "Al -0.005 4.011 46.109", "Al 4.003 0.004 46.108", "Al 4.003 4.011 46.109", "As 1.999 0.004 47.529", "As 1.999 4.011 47.530", "As 6.007 0.004 47.529", "As 6.007 4.011 47.530", "Al 1.999 2.007 48.950", "Al 1.999 6.015 48.950", "Al 6.006 2.008 48.950", "Al 6.006 6.015 48.950", "As -0.005 2.007 50.372", "As -0.005 6.015 50.372", "As 4.003 2.007 50.372", "As 4.003 6.015 50.372", "Al -0.005 0.004 51.792", "Al -0.005 4.011 51.792", "Al 4.003 0.004 51.792", "Al 4.003 4.011 51.792", "As 1.999 0.004 53.215", "As 1.999 4.011 53.215", "As 6.006 0.004 53.215", "As 6.006 4.011 53.215", "Al 1.999 2.007 54.634", "Al 1.999 6.015 54.634", "Al 6.006 2.007 54.634", "Al 6.006 6.015 54.634", "As -0.005 2.007 56.052", "As -0.005 6.015 56.052", "As 4.003 2.007 56.052", "As 4.003 6.015 56.052"]}, "run_times": ["r²SCAN relaxation in our DFT code, 19 runs (160 atoms): 205 to 606 s each on 16 vCPUs (AMD EPYC).", "search of the dopant's sites with the learned potential PET-MAD (160 atoms): 236 s on 16 vCPUs (AMD EPYC).", "r²SCAN single point in our DFT code, 13 runs (160 atoms): 217 to 462 s each on 32 vCPUs (AMD EPYC).", "HSE06 single point in our DFT code (160 atoms): 223 s on 60 vCPUs (Intel Xeon).", "HSE06 single point in our DFT code, 9 runs (160 atoms): 149 to 260 s each on 32 vCPUs (AMD EPYC).", "r²SCAN single point in our DFT code, 10 runs (160 atoms): 88 to 117 s each on 16 vCPUs (AMD EPYC).", "r²SCAN relaxation in our DFT code, 4 runs (320 atoms): 137 to 292 s each on 32 vCPUs (AMD EPYC).", "r²SCAN single point in our DFT code, 4 runs (320 atoms): 325 to 1,103 s each on 60 vCPUs (AMD EPYC, Intel Xeon).", "r²SCAN band edges of a bulk crystal in our DFT code, 4 runs (2 atoms): 2 to 7 s each on 16 vCPUs (AMD EPYC).", "HSE06 band edges of a bulk crystal in our DFT code, 2 runs (2 atoms): 8 to 9 s each on 16 vCPUs (AMD EPYC)."]}